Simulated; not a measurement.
{"material": "amorphous In₈₂W₁₂Ga₆ oxide", "family": "amorphous oxide semiconductors", "design": {"base": "In", "second": "Ga", "second_percent": 6, "third": "W", "third_percent": 12, "fourth": null, "fourth_percent": 0}, "nominal_atomic_percent": {"Ga": 2.24, "In": 30.6, "O": 62.69, "W": 4.48}, "method": "One cell of this glass, which learned potentials quenched from the melt and DFT then relaxed. One cell's values scatter about the glass's. Springs kept the hot anions from pairing. So fast a quench leaves more disorder than a real glass has, and the composition may really crystallise or unmix. VASP then calculated the cells in r²SCAN+rVV10 at one k-point, without spin. A cell counts as relaxed if no force is over 0.15 eV/Å. A learned potential proposes how the ions follow a strain or a field, and directions in which it slides are pinned. That can leave one cell's modulus a fifth too high. The moduli are Voigt's averages, an upper bound. Neighbours are counted within 1.32 times the cation's usual distance to its three nearest anions, and their means are over the cations. The mean bond length averages each kind of bond's median. The formation energy is from the elements' crystals and molecules, whose runs had their own cutoff and k-meshes, with no correction. The electrons' responses are plain r²SCAN's. ε∞ is from our DFT code, by perturbation theory on a 3×3×3 mesh, with the cells as VASP had relaxed them. The ions' part of κ is VASP's, with Born charges from a finite field at one k-point. The spectrum is VASP's, of independent electrons on a 3×3×3 mesh, with the empty bands raised by HSE06's shift. Tauc's line is fitted where α is 30,000 to 200,000 per cm, and no gap is given where it ends well below the cells' lowest transitions. The index is at 633 nm, from our DFT code's ε∞, with that spectrum's dispersion.", "check_against_measurements": {"summary": "Against measurements on dense films and bulk glasses of oxides and oxynitrides, this method's mean error, and its root-mean-square error in a change, were: density 1% low and 5% (45 cases); Young's modulus 18% low and 21% (29 cases); index 1% high and 3% (34 cases); dielectric constant κ 3% low and 37% (76 cases); Tauc gap 13% low and 23% (31 cases, and 1 with no value). Over amorphous materials of all sorts, they were 1% high and 2% for 50 bond lengths, and 1% high and 13% for 53 coordination numbers. No formation energy or thermal conductivity was compared. Those cases had ε∞ from VASP's finite field at one k-point, so the index and κ with our DFT code's ε∞ haven't been compared with measurements.", "properties": {"density": {"bar": "met", "least_change_taken_as_resolved": "12%"}, "Young's modulus": {"bar": "missed, with an error in a change of 21% (23% among films), against a bar of 11% and 64% for predicting no change", "least_change_taken_as_resolved": "26%"}, "refractive index": {"bar": "missed, with an error in a change of 4.1% among films, against a bar of 3.5% and 19% for predicting no change", "least_change_taken_as_resolved": "7%"}, "dielectric constant κ": {"bar": "missed, with an error in a change of 37% (45% among films), against a bar of 15% and 90% for predicting no change", "least_change_taken_as_resolved": "57%"}, "mean bond length": {"bar": "missed, with an error in a change of 2.7% among films, against a bar of 2% and 22% for predicting no change", "least_change_taken_as_resolved": "4%"}, "mean coordination number": {"bar": "missed, with an error in a change of 13% (15% among films), against a bar of 10% and 69% for predicting no change", "least_change_taken_as_resolved": "17%"}}}, "atoms_in_the_cell": {"Ga": 2, "In": 30, "O": 60, "W": 4}, "density_g_per_cm3": 6.671, "youngs_modulus_gpa": 81.203, "mean_coordination": 5.528, "mean_bond_length_angstrom": 2.109, "formation_energy_ev_per_atom": -1.865, "static_dielectric_constant": 19.68, "refractive_index": 2.127, "bulk_modulus_gpa": 83.662, "shear_modulus_gpa": 30.34, "electronic_dielectric_constant": 4.29, "hse06_gap_between_levels_at_gamma_ev": 2.917, "failures": [], "structure_from_the_learned_potential": {"cubic_cell_side_angstrom": 11.01, "positions_angstrom": {"Ga": [[1.881, 10.796, 8.453], [0.913, 9.823, 5.423]], "In": [[0.753, 6.587, 6.441], [10.909, 4.118, 0.544], [4.685, 10.21, 10.028], [4.175, 2.32, 8.118], [0.899, 1.888, 6.215], [3.759, 7.952, 6.88], [5.718, 7.142, 0.344], [6.536, 5.218, 7.454], [8.721, 10.96, 4.981], [9.778, 9.711, 7.981], [9.41, 4.5, 4.109], [7.757, 7.883, 2.695], [6.954, 8.239, 8.584], [8.726, 2.14, 1.965], [6.484, 4.805, 2.807], [5.712, 2.083, 0.1], [0.667, 7.436, 3.385], [7.066, 0.646, 7.768], [8.105, 10.326, 0.012], [6.359, 2.312, 5.169], [3.79, 10.85, 5.618], [8.75, 7.329, 5.595], [3.133, 5.269, 1.545], [2.208, 6.453, 9.746], [2.696, 1.941, 3.427], [2.646, 1.686, 0.197], [7.832, 4.838, 10.587], [10.245, 1.475, 9.836], [5.728, 10.88, 2.564], [4.166, 7.741, 3.469]], "O": [[7.79, 9.759, 7.261], [2.441, 5.599, 5.113], [4.902, 8.822, 8.387], [3.816, 6.64, 10.974], [8.866, 8.843, 1.236], [7.84, 6.154, 3.901], [2.47, 7.081, 2.515], [10.434, 3.243, 5.57], [10.62, 5.141, 7.614], [8.481, 8.941, 4.333], [2.552, 2.954, 5.2], [6.924, 0.525, 4.137], [1.502, 0.725, 2.0], [4.289, 0.724, 3.781], [7.36, 6.307, 1.242], [2.762, 10.827, 10.038], [1.815, 0.414, 4.902], [10.506, 6.238, 4.714], [4.433, 8.879, 5.131], [10.3, 8.057, 6.837], [0.27, 9.405, 0.905], [9.0, 8.56, 9.744], [6.363, 9.078, 10.589], [4.012, 2.874, 10.118], [7.675, 3.239, 3.523], [10.528, 10.837, 6.159], [2.98, 3.182, 1.824], [1.606, 8.132, 5.163], [8.314, 4.581, 6.02], [10.257, 3.632, 2.441], [8.171, 3.985, 8.525], [9.659, 5.975, 10.568], [2.299, 1.422, 7.697], [5.164, 0.971, 6.634], [0.592, 7.765, 10.091], [0.177, 10.721, 9.032], [6.548, 6.184, 9.492], [2.274, 6.859, 7.808], [9.786, 0.659, 3.23], [2.403, 9.775, 6.994], [9.861, 0.539, 0.778], [4.883, 6.025, 2.472], [1.544, 5.216, 0.197], [4.956, 3.867, 4.453], [10.438, 2.349, 7.916], [7.167, 0.832, 1.198], [10.525, 6.956, 1.732], [4.733, 6.048, 6.318], [5.699, 0.935, 9.297], [5.746, 8.733, 2.353], [9.108, 3.13, 10.996], [4.5, 0.497, 0.882], [8.085, 1.723, 6.333], [0.823, 2.443, 10.675], [0.211, 9.552, 3.518], [5.576, 3.498, 6.964], [3.087, 4.109, 7.409], [6.474, 3.808, 0.86], [7.348, 7.006, 7.009], [8.534, 0.392, 9.308]], "W": [[9.512, 3.806, 7.239], [0.012, 10.721, 2.071], [3.692, 4.517, 5.774], [10.136, 7.675, 0.079]]}}, "structure_relaxed_by_dft": {"cubic_cell_side_angstrom": 10.953, "positions_angstrom": {"Ga": [[1.861, 10.768, 8.418], [0.974, 9.742, 5.373]], "In": [[0.684, 6.447, 6.464], [10.811, 4.141, 0.517], [4.65, 10.204, 10.019], [4.134, 2.388, 8.107], [0.862, 1.874, 6.152], [3.678, 7.956, 6.813], [5.692, 7.125, 0.345], [6.422, 5.261, 7.395], [8.717, 10.734, 4.963], [9.749, 9.589, 7.948], [9.375, 4.434, 4.06], [7.813, 7.816, 2.636], [6.865, 8.261, 8.5], [8.746, 2.076, 1.991], [6.424, 4.73, 2.827], [5.674, 2.113, 0.168], [0.713, 7.313, 3.398], [7.06, 0.726, 7.77], [8.054, 10.284, 0.05], [6.277, 2.29, 5.121], [3.79, 10.889, 5.656], [8.658, 7.122, 5.579], [3.161, 5.257, 1.539], [2.211, 6.308, 9.66], [2.688, 1.895, 3.388], [2.602, 1.734, 0.208], [7.793, 4.851, 10.509], [10.19, 1.474, 9.781], [5.73, 10.836, 2.63], [4.234, 7.699, 3.497]], "O": [[7.777, 9.788, 7.18], [2.303, 5.502, 5.025], [4.824, 8.861, 8.328], [3.822, 6.567, 10.864], [8.968, 8.938, 1.321], [7.804, 6.053, 3.794], [2.528, 7.06, 2.529], [10.305, 3.151, 5.484], [10.512, 4.942, 7.57], [8.509, 8.764, 4.329], [2.558, 2.899, 5.181], [6.946, 0.458, 4.244], [1.495, 0.68, 1.968], [4.421, 0.92, 3.877], [7.432, 6.382, 1.109], [2.743, 10.851, 10.0], [1.84, 0.4, 4.836], [10.454, 6.155, 4.686], [4.396, 8.94, 5.09], [10.132, 7.847, 6.912], [0.371, 9.276, 0.833], [8.946, 8.485, 9.747], [6.334, 9.061, 10.523], [3.984, 2.931, 10.097], [7.633, 3.158, 3.508], [10.498, 10.708, 6.129], [2.986, 3.177, 1.827], [1.601, 8.013, 5.219], [8.278, 4.699, 5.981], [10.272, 3.56, 2.426], [8.008, 3.927, 8.493], [9.684, 5.893, 10.485], [2.312, 1.422, 7.602], [5.179, 1.026, 6.673], [0.618, 7.673, 9.982], [0.167, 10.637, 9.011], [6.505, 6.201, 9.388], [2.239, 6.817, 7.76], [9.741, 0.543, 3.212], [2.374, 9.749, 6.957], [9.862, 0.527, 0.755], [4.935, 6.053, 2.396], [1.551, 5.187, 0.239], [4.914, 3.889, 4.367], [10.347, 2.241, 7.819], [7.134, 0.842, 1.256], [10.465, 6.892, 1.742], [4.607, 6.101, 6.126], [5.687, 0.985, 9.315], [5.782, 8.715, 2.361], [9.009, 3.101, 0.005], [4.467, 0.522, 0.955], [8.006, 1.986, 6.427], [0.816, 2.507, 10.545], [0.295, 9.434, 3.483], [5.436, 3.582, 6.858], [3.015, 4.154, 7.377], [6.382, 3.887, 0.854], [7.085, 7.085, 6.853], [8.485, 0.379, 9.286]], "W": [[9.309, 3.655, 7.183], [0.025, 10.568, 2.02], [3.613, 4.5, 5.707], [10.133, 7.628, 0.068]]}}, "run_times": ["r²SCAN response to a field in our DFT code, 4 runs (96 to 101 atoms): 31 to 37 s each on one H100."]}